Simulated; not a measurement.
{"formula": "BiSnIrO6", "space_group": "P-31c", "property": "Bader charges", "method": {"name": "r²SCAN, with Bader's analysis of the density", "program": "our DFT code", "known_error": "In our tests on over 100 crystals, our DFT code's and VASP's mean charges of an element differed by 0.01 e in the median, and by about 0.3 e at most, in perchlorates, where our DFT code's match a calculation with all the electrons."}, "notes": ["A Bader charge is not an oxidation state: in a salt it's usually smaller, and in an alloy it also counts how the atoms share the space.", "Our own script averages the atoms' charges, and gives any maximum of the density on a bond between two like atoms of a non-metal or metalloid to those atoms.", "Electrons between the atoms, as in an electride, count as an atom's unless the density has a maximum there.", "The values leave out spin–orbit coupling.", "The remaining notes are on the crystal's structure and ground state.", "Without a U, r²SCAN can turn an insulating oxide or halide with moments into a metal.", "The magnetic orders were compared without spin–orbit coupling, which is strong on Ir, and can change which is lowest.", "r²SCAN can give a metal moments that are too large, or that the real one lacks, and can choose the wrong order."], "values": {"mean_charges_e": {"Bi": 2.1, "Sn": 2.53, "Ir": 2.03, "O": -1.11}, "mean_basin_volumes_Å3": {"Bi": 17.9, "Sn": 10.2, "Ir": 11.5, "O": 13.4}}, "structure": {"cell": {"a": 5.34, "c": 9.727}, "sites": [["Bi", "2b", 0, 0, 0], ["Sn", "2c", "1/3", "2/3", 0.25], ["Ir", "2d", "2/3", "1/3", 0.25], ["O", "12i", 0.0148, 0.3715, 0.6389]], "relaxed_in": "r²SCAN", "starting_structure": "a calculated one from the Alexandria database"}, "ground_state": {"method": "r²SCAN", "program": "our DFT code", "energy_above_hull_meV_per_atom": 72, "magnetic_order": "ferromagnetic"}, "run_times": {"this_property": ["Our DFT code, r²SCAN single point with Bader charges (18 atoms, 360 k-points, spin-polarised): 48 s on 16 vCPUs (AMD EPYC)."]}}